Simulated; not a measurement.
{"formula": "Pd5InGe", "space_group": "P4/mmm", "property": "plasma frequency and Fermi velocity", "method": {"name": "r²SCAN", "program": "The DFT code and BoltzTraP2 26.3.1", "known_error": "In our tests on 28 metals, its plasma frequencies missed the measured ones by 13% in the median and were mostly too high, most of all in the magnets Fe and FeSn, at 1.7 and 2.6 times the measured."}, "notes": ["BoltzTraP2 interpolated the bands from 180 irreducible k-points. The sums over the Fermi surface are at 300 K, without spin–orbit coupling. The plasma frequency is Drude's, unscreened. All electrons are taken to have one mean free path λ, which isn't calculated. Correlations that make electrons heavier are left out."], "values": {"plasma_frequency_eV": 5.33, "rms_fermi_velocity_1e5_m_per_s": 7.98, "resistivity_times_mean_free_path_1e-16_ohm_m2": 14.5, "lowest_plasma_frequency_eV": 5.2, "highest_plasma_frequency_eV": 5.6, "resistivity_times_mean_free_path_along_best_axis_1e-16_ohm_m2": 12.6, "resistivity_times_mean_free_path_along_worst_axis_1e-16_ohm_m2": 15.7}, "structure": {"cell": {"a": 4.02, "c": 6.978}, "sites": [["Pd", "1a", 0, 0, 0], ["Pd", "4i", 0, 0.5, 0.288], ["In", "1c", 0.5, 0.5, 0], ["Ge", "1b", 0, 0, 0.5]], "relaxed_in": "r²SCAN", "starting_structure": "a calculated one, made by putting other elements into a structure from the Materials Project or the Crystallography Open Database and relaxing it with the learned potential PET-OMat"}, "ground_state": {"method": "r²SCAN", "program": "dft", "energy_above_hull_meV_per_atom": 0, "magnetic_order": "none"}, "notes_on_the_results": {"notes": ["The plasma frequency is 5.20 eV in the ab plane and 5.60 along c, with a root mean square of 5.33. On their own k-mesh, these sums have 0.28 states per eV and atom at the Fermi level.", "The resistivity times λ is 15.7 × 10⁻¹⁶ Ω m² in the ab plane and 12.6 along c, with a harmonic mean of 14.5."]}, "run_times": {"this_property": ["r²SCAN single point with band energies, 2 runs (7 atoms, 384 k-points): 15 s (bands at 75 k-points) and 16 s (bands at 180 k-points) on 4 vCPUs (AMD EPYC).", "r²SCAN single point with band energies (7 atoms, 384 k-points, bands at 320 k-points): 11 s on 16 vCPUs (AMD EPYC).", "BoltzTraP2, band interpolation and Boltzmann transport, 2 runs (7 atoms): 13 s (4 bands, 180 irreducible k-points) and 14 s (5 bands, 75 irreducible k-points) on 4 vCPUs (AMD EPYC).", "Together these used 6.8 vCPU-minutes."]}}